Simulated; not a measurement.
{"formula": "C20H4F10O6", "space_group": "P2_1/c", "property": "point defect", "of": {"defect": "H vacancy", "site": ["H", "4e", 0.1483, 0.6741, 0.4228]}, "method": {"name": "r²SCAN+rVV10 supercell at one k-point, searched from several starting structures in PBEsol, corrected for its size, and set against HSE06's band edges", "program": "VASP 6.6.1, with our DFT code for the band edges and the permittivity, and pydefect 0.10.1 for the correction"}, "notes": ["The remaining notes are on the crystal's structure and ground state.", "In a crystal of molecules, the gap in r²SCAN+rVV10 was typically 35 to 45% narrower than by G₀W₀ in our tests."], "caution": "Some of these results are doubtful; see the notes after them.", "structure": {"cell": {"a": 5.846, "b": 9.977, "c": 16.893, "beta": 108.88}, "sites": [["C", "4e", 0.0089, 0.187, 0.381], ["C", "4e", 0.0348, 0.0758, 0.3355], ["C", "4e", 0.1468, 0.1993, 0.8831], ["C", "4e", 0.2023, 0.0779, 0.2932], ["C", "4e", 0.3144, 0.1983, 0.8411], ["C", "4e", 0.3433, 0.1906, 0.2957], ["C", "4e", 0.3313, 0.6954, 0.4229], ["C", "4e", 0.409, 0.6732, 0.9564], ["C", "4e", 0.4746, 0.1878, 0.1784], ["C", "4e", 0.4674, 0.5618, 0.984], ["H", "4e", 0.1483, 0.6741, 0.4228], ["H", "4e", 0.4552, 0.6175, 0.4574], ["O", "4e", 0.2757, 0.1854, 0.1282], ["O", "4e", 0.3141, 0.6881, 0.3353], ["O", "4e", 0.4704, 0.6908, 0.2369], ["F", "4e", 0.0997, 0.0327, 0.6674], ["F", "4e", 0.1219, 0.0927, 0.9272], ["F", "4e", 0.1469, 0.6847, 0.0768], ["F", "4e", 0.2314, 0.5305, 0.7515], ["F", "4e", 0.4558, 0.0914, 0.8471]], "relaxed_in": "r²SCAN+rVV10", "starting_structure": "a measured one from the Crystallography Open Database"}, "values": {"host_band_gap_eV": 4.66, "stable_charges": [1, 0, -1], "transition_levels": [{"charges": "+1/0", "above_valence_band_eV": 0.8, "below_conduction_band_eV": 3.86}, {"charges": "0/-1", "above_valence_band_eV": 3.83, "below_conduction_band_eV": 0.83}], "formation_energy_with_fermi_level_at_valence_band_top_eV": {"+1": -0.1, "0": 0.7, "-1": 4.53}, "formation_energy_with_fermi_level_in_mid_gap_eV": 0.7, "growth_for_these_energies": {"favours_the_defect": "most", "chemical_potentials_from_elements_at_0_K_eV": {"H": -0.81}, "in_equilibrium_with": ["the phases into which the crystal would decompose, in its place", "elemental C", "solid CF₄ from the Materials Project", "solid HF from our own calculations"]}, "unpaired_electrons": {"+1": 0, "0": 1, "-1": 0}, "capture_of_a_carrier": {"charge_before": -1, "captures": "hole", "zero_phonon_line_eV": 3.83, "relaxation_energy_eV": 0.37, "mean_phonon_energy_meV": 120, "huang_rhys_factor": null, "classical_barrier_to_nonradiative_capture_eV": 7.96, "emission_peak_if_radiative_eV": 3.46, "emission_width_at_300_K_eV": 0.5}}, "ground_state": {"method": "r²SCAN+rVV10", "program": "our DFT code", "energy_above_hull_meV_per_atom": 429, "magnetic_order": "none"}, "notes_on_the_results": {"notes": ["Charges from +3 to −1 were calculated, in a supercell of 160 atoms whose images lie 11.6 Å apart. There, at one mean-value k-point, away from Γ, VASP relaxed ten defect structures with PBEsol, and then, with r²SCAN+rVV10, the best at each charge that the defect held. A relaxation stops, often at its first step in the second functional, once it is predicted to gain under 4 meV more in the first or 8 meV in the second, and that gain is counted. One that runs out of steps may have up to 50 meV left. The size correction (after Kumagai and Oba) uses a static permittivity of 2.4 to 3.2 by axis. Of two sites it is on the one that is lowest at a charge of +1, by 0.00 eV in PBEsol. Its other charges were started only there, and on another site its levels may differ.", "Aligned by the mean electrostatic potential, HSE06's valence-band top lies 0.49 eV below r²SCAN+rVV10's, and its conduction-band bottom 0.49 eV above r²SCAN+rVV10's, whose gap is 3.68 eV with the supercell's settings. Unless it is said below, a deep level stays put while those edges move, so its depth changes by that edge's shift.", "At a charge of +1, one H atom nearby moves 2.1 Å, into the empty site (so that the vacancy is then on that atom's site), and then has 1 C at 1.09 Å. At a charge of 0, with one unpaired electron and 80% of the atoms' spin on four C, one H atom nearby moves 2.0 Å, into the empty site (so that the vacancy is then on that atom's site), and then has 1 C at 1.08 Å. At a charge of −1, one H atom nearby moves 2.0 Å, into the empty site (so that the vacancy is then on that atom's site), and then has 1 C at 1.08 Å.", "These energies put the crystal 429 meV per atom above its competing phases of other formulas, so it is taken as level with them, which narrows the chemical potentials' range or fixes them.", "At a charge of −1 the defect can capture a hole from the valence-band top, which frees 3.83 eV. The atoms then move, by 2.0 amu^½ Å in mass-weighted distance, and give 0.37 eV to phonons, so the emission peaks at 3.46 eV. Of that relaxation, 0.07 eV is the correction for the cell's size, mostly for the ions' polarisation beyond it. The motion and its forces are only those within the cell. By the forces that set off that motion, the phonons' mean energy is 120 meV, and so the Huang–Rhys factor is 3.1. That makes the band 0.50 eV wide at half its height in the cold, and 0.50 eV at 300 K. The two states' parabolas cross 8.0 eV up, which is the classical barrier to capture without light. Any error in HSE06's gap passes into these energies. Stiff modes rule the phonons' mean energy, and far softer ones the atoms' motion, so that Huang–Rhys factor can't be trusted. The hole is taken from its band's edge, though by this method it first traps itself in this crystal, by perhaps 0.24 eV, which would lower the zero-phonon line by as much. In our tests in GaN, this method's emission peaks were 0.15 to 0.9 eV too low.", "F₂, H₂ and O₂ are taken as no richer than at 1000 K and 1 bar, and all else is at 0 K. With the Fermi level less than 0.10 eV above the valence-band top, or less than 0.12 eV below the conduction-band bottom, its energy is below zero, so it would form until it had pushed the Fermi level back. No growth is in equilibrium with so unstable a crystal. Its own atoms' chemical potentials are on average 0.43 eV higher than those that are used, and one element's may be many times that, which would shift the formation energies, but not the levels.", "By this method, the last electron at a charge of −1 is bound hardly more deeply, if at all, than one that traps itself in the perfect crystal, which gains 0.97 eV with its self-interaction avoided. So it may belong or pass to the host, and that charge may not be stable. At a charge of +1, 0 and −1 the vacancy has moved from the site that is named to a neighbouring one, which may be of another kind. Only the nearest neighbours are listed, so longer bonds may be left out. HSE06 often makes so wide a gap too narrow, by a few tenths of an eV or, in the widest, by over 2 eV, so levels may lie further from one edge or both than is given, and one just inside the true gap may be missed. The edges' error also passes into the formation energies of charged states, and of those with a shallow or localised carrier.", "The remaining notes are on the crystal's structure and ground state.", "Its volume ends 5% smaller than in the measured structure from which it began. The calculation leaves out thermal and zero-point expansion."], "on_the_method": {"known_error": "This sort of defect wasn't checked systematically, but donors' levels deeper than 0.1 eV were 0.4 eV from measured ones on average, and anion vacancies' 0.6 eV; formation energies were 0.5 eV off for Schottky and Frenkel pairs, nearly all in halides, and a like calculation of neutral oxygen vacancies was 0.8 eV off."}}, "run_times": {"this_property": ["Our DFT code, r²SCAN single point, 2 runs (80 atoms): 10 s (12 k-points) and 39 s (48 k-points) on 16 vCPUs (Intel Xeon).", "Our DFT code, r²SCAN single point with band energies, 3 runs (80 atoms): from 29 s (12 k-points, bands at 20 k-points) to 36 s (12 k-points, bands at 46 k-points) on 16 vCPUs (Intel Xeon), summing to 94 s.", "Our DFT code, HSE06 single point with band energies (80 atoms, 6 k-points, bands at 1 k-point): 3.0 min on 32 vCPUs (Intel Xeon).", "Our DFT code, r²SCAN DFPT Γ-point phonons, permittivity and Born charges with their ground state (80 atoms, 12 k-points, further k-points of its own for the field's response): 7.8 min on 16 vCPUs (Intel Xeon).", "pydefect, finite-size charge corrections, 10 runs: 2 to 3 s each on 4 vCPUs, summing to 22 s.", "Its runs, timed or not, include those on the perfect crystal, and any on an element, but not those behind its hull of competing phases."]}}